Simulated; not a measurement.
{"reaction": "[Al(NH2)3]2 → 2 Al(NH2)3", "what": "Splitting the dimer of triamidoaluminium, in the gas", "ligands": {"NH2": "amido"}, "about": "Each species is calculated as one uncharged molecule in vacuum, in its lowest form found, whatever its form in a real solid, liquid or vapour. Molecules are chosen to fill series, and some have never been made.", "series": ["Splitting the dimer of M(NH2)3, in the gas", "Splitting the dimer of AlZ3, in the gas"], "method": {"program": "The DFT code, in Gaussian basis sets, with all electrons and scalar relativity (X2C).", "structures": "Shapes, conformers and spins were searched with the learned potential OrbMol-v2. The lowest few of each spin were then relaxed in PBE0-D3(BJ), which also gave the harmonic vibrations. That used x2c-TZVPPall on C and H, and the energies' basis on other atoms.", "energies": "Single points on those structures, each with a search for lower electronic states, in x2c-TZVPPall (quadruple zeta from K on) with added diffuse functions, and with no counterpoise correction. Open shells are unrestricted, and so is a singlet where that lowers it. Each species has the spin that is lowest in ωB97M-V, which is the main method. ωB97M(2) is a double hybrid.", "CCSD(T)": "On restricted Hartree–Fock orbitals, in x2c-TZVPPall, plus MP2's change on going to x2c-QZVPPall with added diffuse functions. Hf to Hg instead have cc-pwCVTZ-PP and cc-pwCVQZ-PP, with core potentials. The valence is correlated, with any shells just under it, and the rest is frozen. It isn't extrapolated to a complete basis.", "thermal_terms": "An ideal gas at 1 bar, of rigid rotors with PBE0-D3(BJ)'s unscaled harmonic vibrations. The entropy of modes under about 100 cm⁻¹ is damped by Grimme's formula. Only one conformer counts, so entropies and free energies of floppy molecules are rough. All the methods share these terms, and the spin–orbit shift.", "charges_and_bond_orders": "Intrinsic charges and spin populations come from the DFT code's own form of intrinsic atomic orbitals, and bond orders are Wiberg–Mayer indices in similar orbitals.", "spin_orbit_coupling": "Only degenerate radicals' first-order lowering is counted, from their PBE0 orbitals, or for a free atom from the DFT code's built-in PBE atom."}, "check_against_measurements": "This reaction counts as unchecked, as the check had too few cases like it. On 20 measured enthalpies of splitting dimers (halides of Li, Na, K, Al, Ga, In, Sn and Fe, and Al2Me6), ωB97M-V is off by a mean of 5 kJ/mol (3.1%), and passes the marks that were set beforehand.", "check_of_the_search": "Of 139 random reactions that were searched again, with 2.5 times the effort and other random starts, 0 of 263 species and 2 of 32 saddles came out over 4 kJ/mol lower. The largest fall in a barrier was 41 kJ/mol (13%). The reaction enthalpies moved by a mean of 0.1 kJ/mol (0.04%). That leaves out 1 whose repeat hadn't ended.", "doubts": ["Some of these results are doubtful; see the notes after them."], "products_less_reactants": {"enthalpy_at_298_K_kJ_per_mol": {"ωB97M-V": 210.9, "PBE0-D3(BJ)": 218.9, "r²SCAN-D4": 217.0, "ωB97M(2)": 211.5, "CCSD(T)": 213.1}, "agreement": "The 5 values agree on its sign. They span 8 kJ/mol, or 4% of ωB97M-V's.", "its_parts_kJ_per_mol": {"ωB97M-V electronic energy": 220.5, "spin–orbit shift": 0.0, "PBE0-D3(BJ) zero-point energy": -13.6, "heating to 298 K": 4.0}, "PBE0-D3(BJ)_entropy_at_298_K_J_per_mol_K": 178, "ωB97M-V_Gibbs_energy_at_1_bar_kJ_per_mol": {"298 K": 158, "500 K": 121, "700 K": 85}, "D3(BJ)_dispersion's_part_of_PBE0's_value_kJ_per_mol": 18.0}, "ceilings_on_the_rate": {"method": "A rough ceiling, as no path was searched: the equilibrium constant, times the rate at which the two products would rejoin if every collision of hard spheres 5 Å across did so, and at most kT/h. A barrier to rejoining, a change of spin or the need to line up makes the real rate lower, perhaps by powers of ten. It's the forward rate alone, in the high-pressure limit, so a small molecule at a reactor's pressure can be far slower, and a surface far faster. The rates aren't checked against measurements, and an error of 10 kJ/mol changes one 8-fold at 300 °C. The methods share their entropies, whose error can be tenfold too, and isn't in the spread.", "200 °C": {"log10_of_the_rate_per_s": {"ωB97M-V": -4.4, "PBE0-D3(BJ)": -5.3, "r²SCAN-D4": -5.1, "ωB97M(2)": -4.5, "CCSD(T)": -4.7}, "spread_across_methods_in_powers_of_ten": 0.9, "in_ωB97M-V": {"set_by": "the products' parting", "ΔH_kJ_per_mol": 210, "log10_of_the_prefactor_of_exp(−ΔH/RT)_per_s": 18.8}}, "300 °C": {"log10_of_the_rate_per_s": {"ωB97M-V": -0.4, "PBE0-D3(BJ)": -1.1, "r²SCAN-D4": -0.9, "ωB97M(2)": -0.4, "CCSD(T)": -0.6}, "spread_across_methods_in_powers_of_ten": 0.7, "in_ωB97M-V": {"set_by": "the products' parting", "ΔH_kJ_per_mol": 209, "log10_of_the_prefactor_of_exp(−ΔH/RT)_per_s": 18.7}}, "400 °C": {"log10_of_the_rate_per_s": {"ωB97M-V": 2.5, "PBE0-D3(BJ)": 1.8, "r²SCAN-D4": 2.0, "ωB97M(2)": 2.4, "CCSD(T)": 2.3}, "spread_across_methods_in_powers_of_ten": 0.6, "in_ωB97M-V": {"set_by": "the products' parting", "ΔH_kJ_per_mol": 208, "log10_of_the_prefactor_of_exp(−ΔH/RT)_per_s": 18.6}}}, "species": [{"species": "[Al(NH2)3]2", "name": "triamidoaluminium dimer", "formula": "H12Al2N6", "spin": "singlet", "starts_relaxed": {"by the learned potential": 72, "by DFT, until clearly higher": 2}, "in_PBE0-D3(BJ)": {"bonds_to_the_centre": [{"ligand": "NH2", "count": 4, "distances_Å": {"Al–N": 1.79}, "bond_order": 0.84, "relaxed_force_constant_N_per_m": 350, "ligand's_intrinsic_charge_e": -0.45}, {"ligand": "NH2", "count": 2, "binds": "bridging", "distances_Å": {"Al–N": [1.949, 1.95]}, "sum_of_those_bonds'_orders": 0.95, "ligand's_intrinsic_charge_e": -0.34}], "angles_degrees": {"N–Al–N": [87, 108, 115, 119]}, "distance_between_the_centres_Å": 2.824, "bond_order_between_the_centres": 0.05, "centre's_charge_e": {"intrinsic": 1.25, "Bader": 2.49}, "dipole_moment_D": 0.15, "highest_filled_level_eV": -6.43, "orbital_gap_eV": 5.86, "zero_point_energy_kJ_per_mol": 413.2, "entropy_at_298_K_J_per_mol_K": 481, "strongest_harmonic_infrared_bands_[cm⁻¹,km/mol]": [[280, 302], [720, 206], [830, 596], [858, 405], [1566, 210]], "atoms_Å": "Al 0.000 0.000 0.000; N -1.246 -1.116 -0.637; H -1.417 -2.040 -0.277; H -1.855 -0.945 -1.418; N 0.172 1.501 -1.232; H 1.106 1.601 -1.610; H -0.460 1.501 -2.023; N 1.552 -0.670 0.588; H 2.007 -1.477 0.196; H 2.115 -0.300 1.335; Al -0.343 2.800 0.128; N 1.100 3.791 0.502; H 2.048 3.584 0.240; H 1.080 4.643 1.036; N -1.917 3.610 -0.141; H -2.026 4.501 -0.595; H -2.816 3.281 0.167; N -0.627 1.287 1.324; H -0.084 1.345 2.177; H -1.584 1.115 1.605"}}, {"species": "Al(NH2)3", "name": "triamidoaluminium", "formula": "H6AlN3", "spin": "singlet", "starts_relaxed": {"by the learned potential": 32, "by DFT, until clearly higher": 1}, "in_PBE0-D3(BJ)": {"bonds_to_the_centre": [{"ligand": "NH2", "count": 3, "distances_Å": {"Al–N": 1.771}, "bond_order": 0.87, "relaxed_force_constant_N_per_m": 386, "ligand's_intrinsic_charge_e": -0.44}], "angles_degrees": {"N–Al–N": [120]}, "centre's_charge_e": {"intrinsic": 1.31, "Bader": 2.46}, "dipole_moment_D": 0.01, "highest_filled_level_eV": -6.83, "orbital_gap_eV": 6.29, "zero_point_energy_kJ_per_mol": 199.8, "entropy_at_298_K_J_per_mol_K": 329, "strongest_harmonic_infrared_bands_[cm⁻¹,km/mol]": [[268, 77], [325, 395], [884, 457], [1563, 156], [3716, 62]], "atoms_Å": "Al 0.000 0.000 0.000; N 1.071 0.496 -1.320; H 2.070 0.584 -1.254; H 0.770 0.732 -2.250; N -1.752 -0.051 -0.252; H -2.224 0.214 -1.099; H -2.425 -0.352 0.431; N 0.681 -0.446 1.572; H 0.146 -0.707 2.383; H 1.662 -0.476 1.789"}}], "notes_on_the_results": {"doubts": ["In PBE0-D3(BJ), Al(NH2)3 keeps 1 stray imaginary mode, of up to 87i cm⁻¹, which pushing the atoms that way didn't remove."], "remarks": ["The dimer is bridged by 2 NH2."]}, "run_times": ["search over shapes, conformers and spins, with the learned potential OrbMol-v2, 2 runs (10 to 20 atoms): 35 to 178 s each on 4 vCPUs (Intel Xeon).", "PBE0-D3(BJ) relaxations and vibrations, in the DFT code (20 atoms): 248 s on 8 vCPUs (AMD EPYC).", "single points in four functionals, with PBE0's charges and bond orders, in the DFT code (20 atoms): 79 s on 8 vCPUs (AMD EPYC).", "PBE0-D3(BJ) relaxations and vibrations, in the DFT code (10 atoms): 84 s on 4 vCPUs (AMD EPYC).", "single points in four functionals, with PBE0's charges and bond orders, in the DFT code (10 atoms): 47 s on 4 vCPUs (AMD EPYC).", "CCSD(T) in a triple-zeta basis, and MP2 in a quadruple-zeta one, in the DFT code (20 atoms): 344 s on 16 vCPUs (AMD EPYC).", "CCSD(T) in a triple-zeta basis, and MP2 in a quadruple-zeta one, in the DFT code (10 atoms): 22 s on 8 vCPUs (AMD EPYC)."]}